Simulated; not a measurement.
{"formula": "RbNdMo2O8", "space_group": "Pbcn", "property": "point defect", "of": {"defect": "Zr on Nd's site"}, "method": {"name": "HSE06 supercell at one k-point, with the atoms held where r²SCAN left them after a search in PBEsol, and corrected for its size", "program": "VASP 6.6.1, with our DFT code for the band gap and the permittivities, and pydefect 0.10.1 for the correction"}, "notes": ["Charges from +1 to −1 were calculated, in a supercell of 96 atoms whose images lie 9.8 Å apart. There, at one mean-value k-point, away from Γ, VASP relaxed eleven defect structures with PBEsol, and then, with r²SCAN, the best at each charge that the defect held. A relaxation stops, often at its first step in the second functional, once it is predicted to gain under 4 meV more in the first or 8 meV in the second, and that gain is counted. One that runs out of steps may have up to 50 meV left. The size correction (after Kumagai and Oba) uses a static permittivity taken as 6.3 to 10.4 by axis. In our DFT code's perturbation theory with r²SCAN a polar vibration is too near zero in frequency to fix the permittivity, and that vibration is taken as real and very soft.", "The remaining notes are on the crystal's structure and ground state.", "Nd is calculated as trivalent, with its 4f electrons held in the core, so their moment and levels are left out. Its PAW file is pslibrary's, regenerated with an added f projector that was set by agreement with VASP.", "The gap in r²SCAN is usually too narrow, but the 4f levels that are left out, above all Pr's and Tb's, can really lie inside a wide gap, and make the real one narrower still."], "caution": "Some of these results are doubtful; see the notes after them.", "values": {"stable_charges": null, "transition_levels": null}, "structure": {"cell": {"a": 5.184, "b": 19.056, "c": 8.261}, "sites": [["Rb", "4c", 0, 0.2299, 0.25], ["Nd", "4c", 0, 0.9933, 0.25], ["Mo", "8d", 0.0197, 0.3995, 0.5158], ["O", "8d", 0.1034, 0.3156, 0.9748], ["O", "8d", 0.2348, 0.4091, 0.683], ["O", "8d", 0.2205, 0.4015, 0.3431], ["O", "8d", 0.2452, 0.4629, 0.0011]], "relaxed_in": "r²SCAN", "starting_structure": "a measured one from the Crystallography Open Database"}, "ground_state": {"method": "r²SCAN", "program": "our DFT code", "energy_above_hull_meV_per_atom": 0, "magnetic_order_without_4f_moments": "none"}, "notes_on_the_results": {"notes": ["VASP then ran HSE06 on three of the defect's structures and on the perfect cell, with the atoms held. Those are the states that were stable in r²SCAN or might become so, with any other spin that lay lowest in PBEsol but that neither of the two could hold, and the hybrid hasn't tested any other charge. The valence-band top is the perfect cell's highest level, moved by r²SCAN's step from its k-point to the true top, and the gap of 5.1 eV is HSE06's by our DFT code. The 4f electrons of Nd are held in the core, so any band edge, level or trapping that they would bring is left out.", "Its levels in HSE06 aren't settled, since not every run finished soundly.", "Counting from the valence-band top, the study from r²SCAN's energies, in the same gap, has (+1/0) at 4.32 eV; (0/−1) at 4.84 eV. Not all of that study's levels are settled.", "These further numbers aren't settled. By HSE06's own states, at +1 and 0, (+1/0) lies 0.59 eV below the conduction-band bottom."], "on_the_method": {"known_error": "Twenty donors' levels were 0.13 eV from measured ones on average, but the eight deeper than 0.1 eV were 0.3 off and the worst 1.2."}}, "run_times": {"this_property": ["Our DFT code, r²SCAN single point (48 atoms, 12 k-points): 31 s on 4 vCPUs (AMD EPYC).", "Our DFT code, HSE06 single point with band energies (48 atoms, 8 k-points, bands at 1 k-point): 2.8 min on 32 vCPUs (AMD EPYC).", "Our DFT code, r²SCAN single point with band energies (48 atoms, 24 k-points, bands at 4 k-points): 17 s on 16 vCPUs (AMD EPYC).", "Our DFT code, r²SCAN DFPT Γ-point phonons, permittivity and Born charges with their ground state (48 atoms, 12 k-points): 29 min on 16 vCPUs (AMD EPYC).", "pydefect, finite-size charge corrections, 11 runs: 2 to 3 s each on 4 vCPUs (AMD EPYC), summing to 31 s.", "Its runs, timed or not, include those on the perfect crystal, and the semilocal search for the defect's structures."]}}